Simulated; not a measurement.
{"formula": "CsNa2BSeS2", "space_group": "Pmmn", "property": "spin–orbit splittings at the band edges", "method": {"name": "r²SCAN with spin–orbit coupling", "program": "dft", "known_error": "In our tests on 11 semiconductors with no atom heavier than tellurium, r²SCAN's split-off energies were typically 5% under the measured ones (in Carrier and Wei, arXiv:cond-mat/0403409), while its gaps are usually too narrow, and its spin splittings have had only one test against measurement (Sakano et al., arXiv:1205.3005)."}, "notes": ["The bands, and so the gap, were made self-consistent with spin–orbit coupling, with no atom moved.", "The crystal has an inversion, which with time reversal keeps every level twofold, so no band's spins are split.", "Coordinates of k are in the reciprocal axes of the conventional cell.", "The remaining notes are on the crystal's structure and ground state.", "The gap in r²SCAN+rVV10 is typically 20 to 30% too narrow, by our tests."], "structure": {"origin_choice": 2, "cell": {"a": 7.079, "b": 7.357, "c": 6.903}, "sites": [["Cs", "2a", 0.25, 0.25, 0.1133], ["Na", "4e", 0.25, 0.5218, 0.6284], ["B", "2b", 0.25, 0.75, 0.2468], ["Se", "2b", 0.25, 0.75, 0.9622], ["S", "4f", 0.5277, 0.25, 0.6192]], "relaxed_in": "r²SCAN+rVV10", "starting_structure": "a calculated one from the Open Quantum Materials Database"}, "values": {"r²SCAN_gap_without_the_coupling_eV": 2.6, "r²SCAN_gap_with_the_coupling_eV": 2.59, "valence_top_at": "zone-boundary point k = (0, 0, 0.5)", "conduction_bottom_at": "near k = (0, 0.08, 0)", "valence_spin_splitting_meV": 0, "valence_spin_splitting_coefficient_α_eV_Å": 0, "conduction_spin_splitting_meV": 0, "conduction_spin_splitting_coefficient_α_eV_Å": 0}, "ground_state": {"method": "r²SCAN+rVV10", "program": "dft", "energy_above_hull_meV_per_atom": 8, "magnetic_order": "none"}, "notes_on_the_results": {"notes": ["Without the coupling, neither edge is a threefold level that lies clear of the other bands, so no split-off energy is given."]}, "run_times": {"this_property": ["r²SCAN single point, 2 runs (14 atoms): 8 s (36 k-points) and 16 s (120 k-points) on 4 vCPUs (Intel Xeon).", "r²SCAN single point with band energies, 2 runs (14 atoms, 36 k-points): 7 s (bands at 43 k-points) and 8 s (bands at 66 k-points) on 16 vCPUs (Intel Xeon).", "r²SCAN single point with band energies (14 atoms, 36 k-points, bands at 36 k-points): 14 s on 4 vCPUs (Intel Xeon).", "r²SCAN+SOC single point with band energies (14 atoms, 36 k-points, with a search for the band edges over many further k-points): 13 s on 16 vCPUs (Intel Xeon).", "Together these used 10 vCPU-minutes."]}}